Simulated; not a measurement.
{"formula": "V5Cr4Co", "space_group": "P4/mmm", "property": "relaxed structure and formation energy", "method": {"name": "r²SCAN", "program": "dft", "known_error": "On magnetic metals in our tests, it missed measured formation enthalpies by 0.08 eV per atom and volumes by 2% on average. Its competing phases and elements may have used any of our builds. Put on one zero, their energies agreed within 0.13 meV per atom in nine of ten, but about one magnetic run in fifty ended in another state."}, "notes": ["A learned potential took the relaxation's first steps, and DFT finished it. No distortion of lower symmetry was looked for, except any that an order of spins or orbitals brings, so the crystal may be unstable against one.", "The hull is built from a list of measured and predicted phases of these elements, in the same method. Most of those were relaxed by a learned potential and then loosely by DFT, which in a few left the potential's cell as it was.", "In our tests the cohesive energies of 22 transition metals missed by 0.4 eV per atom on average, and a compound carries its elements' errors in proportion.", "The states at the Fermi level are averaged over about 0.1 eV.", "A label such as V1 counts that element's sites, in the structure's order.", "The formation energy is relative to bcc V, antiferromagnetic bcc Cr and ferromagnetic fcc Co (lower in r²SCAN than its usual form).", "Our list of phases has no other structure of this formula, so none was compared.", "r²SCAN puts the magnetic metals Cr, Fe and Co too low in energy beside many of their compounds, so one that has been made can seem unstable, most of all where that element is among its competing phases. In our tests, the formation energies of CoSb, Co₂P, Zr₂Co, HfCo₂, FeGe, FeSi and Cr₃Si lay about 0.1 to 0.2 eV per atom above measured ones, but those of Pt's alloys with Cr or Fe (CrPt₃, FePt, FePt₃ and Fe₃Pt) lay about as far below.", "r²SCAN can give a metal moments that are too large, or that the real one lacks, and can choose the wrong order."], "structure": {"cell": {"a": 2.928, "c": 14.56}, "sites": [["V", "1a", 0, 0, 0], ["V", "2g", 0, 0, 0.203], ["V", "2g", 0, 0, 0.401], ["Cr", "2h", 0.5, 0.5, 0.1013], ["Cr", "2h", 0.5, 0.5, 0.3037], ["Co", "1d", 0.5, 0.5, 0.5]], "relaxed_in": "r²SCAN", "before_relaxation": {"source": "a calculated one from the Alexandria database", "space_group": "P4/mmm", "cell": {"a": 2.913, "c": 14.479}, "sites": [["V", "1a", 0, 0, 0], ["V", "2g", 0, 0, 0.2018], ["V", "2g", 0, 0, 0.3993], ["Cr", "2h", 0.5, 0.5, 0.1005], ["Cr", "2h", 0.5, 0.5, 0.3034], ["Co", "1d", 0.5, 0.5, 0.5]]}}, "values": {"formation_energy_eV_per_atom": -0.017, "energy_above_hull_meV_per_atom": 47, "cohesive_energy_eV_per_atom": 4.22, "band_gap_eV": 0.0, "states_at_fermi_level_per_eV_per_atom": 0.81, "unenhanced_sommerfeld_coefficient_mJ_per_K2_per_mol_of_atoms": 1.92, "density_g_per_cm3": 6.94, "volume_Å3_per_atom": 12.48, "magnetic_order": "ferrimagnetic", "kind_of_order_is_decided_in_this_method": true, "net_moment_μB_per_formula_unit": 1.02, "dimensions_of_bonding": 3, "is_polar": false, "nearest_neighbours_Å": {"V–Cr": 2.51, "V–Co": 2.52}, "neighbours": {"V1": "8 Cr at 2.54 Å and 6 V (4 at 2.93 and 2 at 2.96 Å)", "V2": "8 Cr (4 at 2.54 and 4 at 2.55 Å) and 6 V (1 at 2.88, 4 at 2.93 and 1 at 2.96 Å)", "V3": "4 Cr at 2.51 Å, 4 Co at 2.52 Å and 6 V (2 at 2.88 and 4 at 2.93 Å)", "Cr1": "8 V (4 at 2.54 and 4 at 2.55 Å) and 6 Cr (4 at 2.93 and 2 at 2.95 Å)", "Cr2": "8 V (4 at 2.51 and 4 at 2.54 Å), 1 Co at 2.86 Å and 5 Cr (4 at 2.93 and 1 at 2.95 Å)", "Co": "8 V at 2.52 Å, 2 Cr at 2.86 Å and 4 Co at 2.93 Å"}, "lowest_mixture_of_other_formulas": [{"formula": "V3Co", "space_group": "Pm-3n", "share_of_atoms": 0.4, "formation_energy_eV_per_atom": -0.16, "structure_is_from": "the Materials Project"}, {"formula": "Cr", "share_of_atoms": 0.4}, {"formula": "V", "share_of_atoms": 0.2}], "energy_above_that_mixture_meV_per_atom": 47}, "run_times": {"relaxation_and_ground_state": ["The learned potential PET-OMat, first guess at the structure, which DFT may not use (10 atoms): 9 s on 4 vCPUs (Intel Xeon).", "r²SCAN single point, 2 runs (10 atoms, spin-polarised): 31 s (72 k-points) and 54 s (256 k-points, light settings) on 4 vCPUs (AMD EPYC).", "r²SCAN relaxation, 6 runs (10 atoms, spin-polarised): from 14 s (324 k-points, 6 steps) to 23 s (864 k-points, 4 steps) on 16 vCPUs (AMD EPYC), summing to 2.0 min.", "r²SCAN single point, 91 runs (light settings): from 10 s (10 atoms, 288 k-points) to 65 s (10 atoms, 288 k-points, spin-polarised) on 4 vCPUs (AMD EPYC), summing to 44 min.", "r²SCAN single point, 5 runs (spin-polarised): from 16 s (20 atoms, 144 k-points, light settings) to 22 s (20 atoms, 128 k-points, light settings) on 16 vCPUs (AMD EPYC), summing to 91 s.", "r²SCAN single point with band energies (10 atoms, 864 k-points, bands at 175 k-points, spin-polarised): 20 s on 16 vCPUs (AMD EPYC).", "Together these used 4.0 vCPU-hours."]}}